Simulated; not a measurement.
{"formula": "Ra(PF6)2", "space_group": "P1", "property": "band gap", "method": {"name": "HSE06, without phonons or spin–orbit coupling, but for the values that name the coupling", "program": "dft"}, "notes": ["The change that spin–orbit coupling makes to the gap is from HSE06 made self-consistent with it.", "Coordinates of k are in the reciprocal axes of the conventional cell.", "The remaining notes are on the crystal's structure and ground state.", "Nearly all the compounds of Ra from which the hull is built are copies of like elements' compounds, so a missing competing phase is likelier than usual."], "values": {"band_gap_eV": 9.8, "gap_type": "direct", "valence_top_at": "Γ", "conduction_bottom_at": "Γ", "least_direct_gap_eV": 9.8, "band_gap_with_spin_orbit_eV": 9.81, "least_direct_gap_with_spin_orbit_eV": 9.81}, "structure": {"cell": {"a": 5.122, "b": 5.277, "c": 9.132, "alpha": 77.72, "beta": 76.1, "gamma": 60.26}, "sites": [["Ra", "1a", 0, 0, 0], ["P", "1a", 0.3569, 0.41, 0.7371], ["P", "1a", 0.3029, 0.2836, 0.2719], ["F", "1a", -0.0185, 0.4681, 0.2056], ["F", "1a", 0.0886, 0.4941, 0.8968], ["F", "1a", 0.1595, 0.7288, 0.6625], ["F", "1a", 0.1773, 0.2747, 0.6881], ["F", "1a", 0.2125, 0.534, 0.3697], ["F", "1a", 0.179, 0.1044, 0.3988], ["F", "1a", 0.4068, 1.0379, 0.1503], ["F", "1a", 0.4418, 0.4625, 0.123], ["F", "1a", 0.5269, 0.5323, 0.8134], ["F", "1a", 0.542, 0.087, 0.8372], ["F", "1a", 0.6165, 0.3194, 0.5986], ["F", "1a", 0.6427, 0.0999, 0.3106]], "relaxed_in": "r²SCAN+rVV10", "starting_structure": "a guess, made by putting other elements into another crystal's structure, with its cell estimated from like compounds, by learned potentials and a fit to DFT's volumes"}, "ground_state": {"method": "r²SCAN+rVV10", "program": "dft", "energy_above_hull_meV_per_atom": 0, "band_gap_eV": 8.27, "band_gap_with_spin_orbit_eV": 8.28, "magnetic_order": "none"}, "notes_on_the_results": {"notes": ["The valence bands are as high at the zone-boundary point k = (0.5, 0, 0), to within 0.01 eV."], "on_the_method": {"known_error": "In our tests on 19 halides to which it gave over 6 eV, HSE06 was 2 eV narrower than the measured gap on average."}}, "run_times": {"this_property": ["HSE06 single point with band energies, 2 runs (15 atoms): 28 s (24 k-points, bands at 1 k-point) and 38 s (32 k-points, bands at 4 k-points) on 16 vCPUs (Intel Xeon).", "HSE06+SOC single point with band energies (15 atoms, 24 k-points, bands at 1 k-point): 7.1 min on 32 vCPUs (Intel Xeon).", "Together these used 4.1 vCPU-hours."]}}